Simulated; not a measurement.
{"material": "amorphous SiO₂/largely crystalline HfO₂ with an oxide layer of 50% Cs and 50% Te", "family": "dipole layers between amorphous silica and largely crystalline hafnia", "design": {"dopant": "Te", "codopant": "Cs", "share": 50}, "added_cations_1e14_per_cm2": {"Cs": 3.63, "Te": 3.63}, "method": "Learned potentials made this structure. NEP89 quenched the two films, and PET-MAD relaxed them, and then, with every mass set to 25 u, melted the middle of the stack at 5000 K, held it at 3200 K for 4.5 ps, cooled it to 1400 K in 9 ps and then to 100 K, and relaxed it. r²SCAN at 500 eV (PAW, Γ point, dipole correction) then relaxed it for up to 12 steps, towards 0.12 eV/Å. Atoms tagged 0 stayed where the potentials put them, and those tagged 2 moved as one body. The undoped stacks' and crystalline oxides' values were calculated beforehand in the DFT code, with the same PAW files. A threshold shift is the vacuum step of a blank, which is the same stack with a layer of HfO₂, less this stack's.", "check_against_measurements": "This method missed its check: for six elements, differences between mean shifts were 0.32 V off, where 0.25 was allowed and predicting no change gives 0.44. That supports a large change's direction, and not its size. The other quantities are unchecked. No measured shift was compared for Cs. No measured shift was compared for Te.", "limits": "There is no silicon channel, gate metal or fixed charge, and the layer was put at the interface by hand. The potentials have no explicit long-range electrostatics. PET-MAD's energies favour large dipoles more than r²SCAN's do, so it probably exaggerates differences between layers. The slab's free faces can set its gap. The melt's height is fixed by an assumed volume for each oxide, which the added thickness mostly repeats.", "note": "This is one small glass. Its step scatters from glass to glass by 0.6 to 1.2 V, depending on the layer, so only the mean of many is a prediction. A state's shares are as the DFT code divides it among the atoms, and another division would give other shares.", "zero_of_the_shifts": "The blank only adds HfO₂ to HfO₂, which should shift nothing, yet its vacuum step lies 0.26 ± 0.05 V from that of the stack with no layer, for an unknown cause. So the zero of these shifts is unsure by about that much, and those from the blank were mostly more negative than the measured ones.", "threshold_shift_of_all_cells_V": {"mean": -1.445, "standard_error": 0.093, "cells": 127, "mean_from_the_stack_with_no_layer": -1.183}, "r2SCAN": {"vacuum_step_hafnia_less_silica_eV": 1.04, "slab_gap_eV": 2.605, "highest_filled_state_shares": {"O": 0.79, "Si": 0.0, "Hf": 0.03, "Te": 0.17, "Cs": 0.01}, "lowest_empty_state_shares": {"O": 0.7, "Si": 0.27, "Hf": 0.0, "Te": 0.01, "Cs": 0.02}, "threshold_shift_V": -2.685, "largest_force_left_eV_per_angstrom": 0.078, "dopants": {"Cs": {"effective_coordination_number": 5.65, "oxygen_bond_angstrom": 3.074, "share_of_its_oxygens_on_Si": 0.42, "share_of_its_oxygens_on_Hf": 0.37}, "Te": {"effective_coordination_number": 3.22, "oxygen_bond_angstrom": 1.916, "share_of_its_oxygens_on_Si": 0.0, "share_of_its_oxygens_on_Hf": 0.69}}, "Si_O_Si_bridges": 48, "oxygens_on_one_Si": 0, "O_O_bonds": 0}, "structure_from_the_learned_potentials": {"cell_angstrom": [10.5, 10.5, 30.0], "elements": "O Si Si O O Si Si O O Si O O Si O O O O O Si O O O O O O O O O Si O O Si O O O Si Si O O O Si O O O Si O O Si O O Si Si Si O Si O O O O Si O O Si Si Si O Si Si O O O O O O Hf O Hf Hf O O O O Hf Hf O Hf O O O O O O Hf Hf O O Hf Hf O O Hf O O Hf Hf O O O O Hf Hf O O Hf O O Hf O O O O O Hf O O Hf O Hf O Hf O O O O Hf O O O Hf O O O O Hf Te O O O Te Te O O Cs O Te Cs Cs O Cs O O O", "tags": "011101000001011010001111010101010000000011110111101000111001010111011001112211222121221112221211221122122221111211211122121212111222221211221121111111111111111111", "positions_angstrom": [[0.079, 10.281, 7.53], [7.502, 2.799, 11.409], [6.962, 5.563, 10.616], [1.211, 3.589, 9.679], [1.404, 2.57, 7.326], [6.468, 3.235, 8.892], [5.028, 10.358, 6.894], [2.867, 2.865, 5.216], [10.083, 4.404, 7.549], [9.795, 4.608, 5.938], [2.537, 8.238, 8.298], [7.6, 2.526, 9.817], [1.362, 2.436, 5.704], [8.934, 8.561, 11.587], [4.496, 0.415, 10.845], [9.0, 10.304, 5.37], [7.765, 6.873, 10.112], [5.268, 10.115, 8.473], [1.043, 3.939, 8.126], [8.203, 4.44, 5.587], [8.647, 9.145, 9.017], [5.661, 6.155, 11.401], [0.756, 2.254, 11.81], [0.644, 8.908, 10.041], [4.459, 1.349, 6.59], [0.11, 10.32, 12.201], [0.972, 0.906, 5.314], [4.435, 8.238, 10.18], [0.024, 10.211, 5.892], [1.483, 4.79, 11.972], [4.045, 9.175, 6.361], [4.669, 2.042, 10.882], [6.815, 3.069, 7.37], [0.403, 8.743, 5.371], [2.076, 5.134, 7.731], [9.358, 0.05, 8.582], [3.682, 5.298, 7.953], [0.218, 3.483, 5.177], [10.279, 6.094, 5.488], [7.656, 1.917, 5.251], [4.315, 6.704, 10.677], [0.734, 7.532, 12.297], [7.687, 4.438, 11.579], [3.275, 2.801, 11.333], [0.621, 7.326, 6.111], [3.917, 5.611, 9.539], [5.958, 2.408, 11.868], [5.176, 9.672, 10.017], [6.645, 9.36, 10.644], [2.228, 7.192, 5.9], [0.03, 8.823, 11.556], [4.264, 2.882, 6.062], [7.805, 0.562, 6.116], [8.265, 0.832, 7.661], [10.072, 1.206, 11.485], [5.069, 2.567, 9.405], [6.501, 4.814, 9.263], [6.435, 10.212, 6.111], [4.238, 3.925, 7.319], [1.602, 6.361, 11.528], [4.31, 6.599, 7.199], [1.231, 6.476, 9.954], [3.308, 7.849, 6.909], [1.73, 3.367, 11.179], [1.133, 7.777, 8.96], [9.833, 0.881, 9.904], [7.058, 3.302, 5.799], [7.955, 8.472, 10.303], [3.158, 6.708, 11.808], [5.545, 3.432, 5.182], [0.199, 7.421, 7.695], [8.663, 1.86, 12.07], [9.659, 5.481, 19.275], [7.066, 3.726, 21.068], [4.203, 3.729, 23.297], [0.322, 3.732, 24.771], [5.949, 9.007, 20.659], [0.458, 8.938, 20.756], [5.619, 5.484, 22.814], [3.089, 5.479, 23.009], [2.763, 0.228, 24.82], [7.124, 5.352, 19.15], [6.867, 1.978, 24.397], [0.772, 2.009, 20.65], [8.34, 5.48, 23.009], [6.868, 8.978, 24.398], [1.692, 7.291, 20.86], [4.433, 7.178, 21.112], [4.464, 0.356, 21.154], [8.012, 7.228, 24.821], [5.572, 3.732, 24.769], [5.616, 1.982, 22.812], [3.429, 0.326, 19.346], [1.618, 8.977, 24.399], [1.156, 3.488, 17.186], [6.924, 7.196, 20.833], [1.618, 5.478, 24.4], [4.205, 7.23, 23.298], [7.428, 2.01, 19.204], [8.366, 6.874, 17.217], [1.618, 1.978, 24.397], [0.322, 0.232, 24.771], [7.381, 9.004, 19.094], [9.455, 3.729, 23.297], [9.454, 7.231, 23.298], [0.321, 7.234, 24.773], [0.367, 1.983, 22.814], [9.892, 8.812, 19.113], [9.768, 0.241, 21.074], [8.357, 7.158, 19.377], [5.735, 5.368, 20.69], [3.09, 8.978, 23.009], [4.87, 1.796, 18.92], [0.553, 5.53, 20.675], [8.013, 0.228, 24.82], [2.95, 10.19, 17.428], [8.454, 3.787, 19.596], [4.578, 3.66, 21.181], [2.763, 7.226, 24.822], [3.089, 1.981, 23.008], [10.183, 1.859, 15.146], [8.34, 8.98, 23.009], [2.515, 3.883, 18.518], [2.764, 3.728, 24.823], [9.76, 3.74, 21.214], [9.454, 0.23, 23.296], [1.776, 10.439, 20.483], [8.537, 0.19, 19.317], [3.459, 7.364, 17.095], [4.203, 0.23, 23.296], [5.571, 0.233, 24.77], [0.369, 5.484, 22.815], [8.34, 1.98, 23.007], [5.571, 7.232, 24.773], [10.031, 2.301, 16.952], [0.368, 8.982, 22.813], [9.624, 7.235, 21.172], [4.653, 9.168, 19.159], [6.868, 5.478, 24.399], [5.618, 8.982, 22.814], [3.912, 3.551, 17.047], [2.22, 1.963, 19.144], [8.014, 3.728, 24.822], [5.943, 2.0, 20.751], [5.643, 2.808, 17.347], [4.222, 5.436, 19.201], [1.742, 5.807, 18.83], [3.357, 9.051, 14.905], [3.199, 7.082, 19.36], [8.257, 5.345, 16.124], [1.702, 3.868, 20.546], [6.462, 5.036, 15.896], [0.449, 8.602, 16.403], [9.108, 0.53, 17.426], [4.217, 9.025, 16.541], [7.808, 0.143, 14.782], [3.861, 5.626, 14.795], [8.619, 3.792, 17.272], [2.598, 1.538, 14.782], [5.561, 1.513, 16.057], [7.019, 0.224, 20.915], [9.971, 2.201, 19.203]]}, "structure_after_r2SCAN": {"cell_angstrom": [10.5, 10.5, 30.0], "elements": "O Si Si O O Si Si O O Si O O Si O O O O O Si O O O O O O O O O Si O O Si O O O Si Si O O O Si O O O Si O O Si O O Si Si Si O Si O O O O Si O O Si Si Si O Si Si O O O O O O Hf O Hf Hf O O O O Hf Hf O Hf O O O O O O Hf Hf O O Hf Hf O O Hf O O Hf Hf O O O O Hf Hf O O Hf O O Hf O O O O O Hf O O Hf O Hf O Hf O O O O Hf O O O Hf O O O O Hf Te O O O Te Te O O Cs O Te Cs Cs O Cs O O O", "tags": "011101000001011010001111010101010000000011110111101000111001010111011001112211222121221112221211221122122221111211211122121212111222221211221121111111111111111111", "positions_angstrom": [[0.079, 10.281, 7.53], [7.493, 2.797, 11.419], [6.976, 5.552, 10.588], [1.208, 3.58, 9.665], [1.404, 2.57, 7.326], [6.456, 3.218, 8.899], [5.028, 10.358, 6.894], [2.867, 2.865, 5.216], [10.083, 4.404, 7.549], [9.795, 4.608, 5.938], [2.537, 8.238, 8.298], [7.576, 2.505, 9.818], [1.362, 2.436, 5.704], [8.95, 8.517, 11.528], [4.507, 0.404, 10.839], [9.0, 10.304, 5.37], [7.769, 6.854, 10.044], [5.268, 10.115, 8.473], [1.043, 3.939, 8.126], [8.203, 4.44, 5.587], [8.648, 9.124, 8.957], [5.68, 6.15, 11.37], [0.739, 2.22, 11.772], [0.655, 8.879, 10.021], [4.459, 1.349, 6.59], [0.136, 10.257, 12.181], [0.972, 0.906, 5.314], [4.444, 8.228, 10.155], [0.024, 10.211, 5.892], [1.468, 4.758, 11.958], [4.045, 9.175, 6.361], [4.659, 2.036, 10.864], [6.815, 3.069, 7.37], [0.403, 8.743, 5.371], [2.076, 5.134, 7.731], [9.358, 0.05, 8.582], [3.682, 5.298, 7.953], [0.218, 3.483, 5.177], [10.279, 6.094, 5.488], [7.656, 1.917, 5.251], [4.325, 6.701, 10.675], [0.722, 7.484, 12.279], [7.719, 4.436, 11.531], [3.259, 2.781, 11.301], [0.621, 7.326, 6.111], [3.927, 5.606, 9.525], [5.926, 2.447, 11.839], [5.186, 9.66, 10.024], [6.666, 9.342, 10.612], [2.228, 7.192, 5.9], [0.045, 8.78, 11.535], [4.264, 2.882, 6.062], [7.805, 0.562, 6.116], [8.265, 0.832, 7.661], [10.044, 1.162, 11.562], [5.049, 2.546, 9.373], [6.494, 4.798, 9.24], [6.435, 10.212, 6.111], [4.238, 3.925, 7.319], [1.609, 6.324, 11.526], [4.31, 6.599, 7.199], [1.24, 6.445, 9.942], [3.308, 7.849, 6.909], [1.708, 3.337, 11.174], [1.143, 7.748, 8.964], [9.805, 0.83, 9.939], [7.058, 3.302, 5.799], [7.967, 8.448, 10.252], [3.16, 6.672, 11.777], [5.545, 3.432, 5.182], [0.199, 7.421, 7.695], [8.622, 1.831, 12.058], [9.726, 4.709, 18.652], [7.149, 2.951, 20.445], [4.28, 2.955, 22.688], [0.398, 2.958, 24.163], [6.027, 8.269, 20.043], [0.513, 8.165, 20.157], [5.695, 4.71, 22.206], [3.166, 4.705, 22.4], [2.84, -0.546, 24.211], [7.188, 4.588, 18.541], [6.944, 1.204, 23.789], [0.81, 1.243, 20.055], [8.417, 4.705, 22.401], [6.944, 8.204, 23.789], [1.793, 6.512, 20.207], [4.462, 6.383, 20.455], [4.555, -0.4, 20.535], [8.089, 6.454, 24.212], [5.649, 2.958, 24.161], [5.693, 1.208, 22.203], [3.492, -0.454, 18.746], [1.695, 8.203, 23.79], [1.239, 2.657, 16.624], [6.979, 6.439, 20.222], [1.694, 4.704, 23.791], [4.281, 6.455, 22.69], [7.45, 1.257, 18.509], [8.476, 6.13, 16.608], [1.694, 1.204, 23.789], [0.399, -0.542, 24.162], [7.44, 8.24, 18.47], [9.532, 2.955, 22.689], [9.531, 6.457, 22.689], [0.398, 6.46, 24.165], [0.444, 1.209, 22.205], [9.943, 8.062, 18.508], [9.852, -0.536, 20.46], [8.412, 6.394, 18.773], [5.81, 4.592, 20.076], [3.167, 8.204, 22.401], [4.907, 1.094, 18.322], [0.612, 4.741, 20.063], [8.09, -0.546, 24.211], [3.066, 9.514, 16.784], [8.524, 3.015, 18.972], [4.651, 2.885, 20.559], [2.839, 6.452, 24.213], [3.166, 1.207, 22.4], [10.127, 1.277, 14.473], [8.416, 8.206, 22.401], [2.616, 3.073, 17.951], [2.84, 2.954, 24.214], [9.84, 2.958, 20.588], [9.53, -0.544, 22.688], [1.87, 9.587, 19.845], [8.62, -0.582, 18.698], [3.489, 6.746, 16.231], [4.28, -0.544, 22.688], [5.648, -0.541, 24.161], [0.446, 4.71, 22.206], [8.417, 1.206, 22.399], [5.648, 6.458, 24.164], [10.087, 1.529, 16.331], [0.445, 8.208, 22.205], [9.708, 6.456, 20.549], [4.72, 8.408, 18.564], [6.945, 4.704, 23.79], [5.695, 8.208, 22.206], [3.997, 2.752, 16.429], [2.273, 1.173, 18.591], [8.09, 2.954, 24.213], [6.015, 1.245, 20.152], [5.713, 1.986, 16.77], [4.288, 4.64, 18.58], [1.82, 4.994, 18.23], [3.662, 8.638, 14.168], [3.256, 6.284, 18.778], [8.704, 4.623, 15.518], [1.766, 3.089, 19.948], [7.061, 4.367, 14.784], [0.608, 7.849, 15.858], [9.212, -0.259, 16.785], [4.335, 8.374, 15.864], [7.764, -0.738, 14.362], [4.326, 4.857, 14.308], [8.71, 3.042, 16.669], [2.681, 0.917, 14.302], [5.609, 0.641, 15.548], [7.124, -0.52, 20.274], [10.003, 1.4, 18.598]]}, "run_times": ["melt and quench of 2 cells with the learned potential PET-MAD, 64 runs (162 atoms): 2,031 to 5,428 s each on 4 vCPUs (AMD EPYC, Intel Xeon).", "r²SCAN relaxation, 127 runs (162 atoms): 138 to 1,164 s each on 16 vCPUs (AMD EPYC, Intel Xeon).", "HSE06 single point, 4 runs (162 atoms): 661 to 1,314 s each on 16 vCPUs (AMD EPYC, Intel Xeon)."]}